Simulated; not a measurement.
{"material": "amorphous SiO₂/largely crystalline HfO₂ with an oxide layer of 50% Gd and 50% Nb", "family": "dipole layers between amorphous silica and largely crystalline hafnia", "design": {"dopant": "Nb", "codopant": "Gd", "share": 50}, "added_cations_1e14_per_cm2": {"Gd": 3.63, "Nb": 3.63}, "method": "Learned potentials made this structure. NEP89 quenched the two films, and PET-MAD relaxed them, and then, with every mass set to 25 u, melted the middle of the stack at 5000 K, held it at 3200 K for 4.5 ps, cooled it to 1400 K in 9 ps and then to 100 K, and relaxed it. r²SCAN in VASP at 420 eV (PAW, Γ point, dipole correction) then relaxed it for up to 12 steps, towards 0.12 eV/Å. Atoms tagged 0 stayed where the potentials put them, and those tagged 2 moved as one body. A threshold shift is the vacuum step of a blank, which is the same stack with a layer of HfO₂, less this stack's. The learned potential is poor for open 4f shells, so it melted Y in place of Gd, and only the DFT relaxation tells the two apart. There Gd is trivalent, with its 4f electrons held in the core, so their levels are left out of the gap. Our DFT code has no PAW file of Eu, Gd or Yb with 4f in the core, so VASP calculated these cells. The undoped ones are our DFT code's.", "check_against_measurements": "This method missed its check: for six elements, differences between mean shifts were 0.32 V off, where 0.25 was allowed and predicting no change gives 0.44. That supports a large change's direction, and not its size. The other quantities are unchecked. Measured with Gd alone, in other stacks: about −0.35 V from a cap of unknown dose, though +0.11 V without the gate's silicon overlayer (Caraveo-Frescas et al., Applied Physics Letters, 2012). No measured shift was compared for Nb.", "limits": "There is no silicon channel, gate metal or fixed charge, and the layer was put at the interface by hand. The potentials have no explicit long-range electrostatics. PET-MAD's energies favour large dipoles more than r²SCAN's do, so it probably exaggerates differences between layers. The slab's free faces can set its gap. The melt's height is fixed by an assumed volume for each oxide, which the added thickness mostly repeats.", "note": "This is one small glass. Its step scatters from glass to glass by 0.6 to 1.2 V, depending on the layer, so only the mean of many is a prediction. A state's shares are of its weight inside VASP's PAW spheres, and another division would give other shares.", "zero_of_the_shifts": "The blank only adds HfO₂ to HfO₂, which should shift nothing, yet its vacuum step lies 0.26 ± 0.05 V from that of the stack with no layer, for an unknown cause. So the zero of these shifts is unsure by about that much, and those from the blank were mostly more negative than the measured ones. This layer's mean shift is negative from the blank and positive from the stack with no layer, so the calculation doesn't show which way it moves a threshold.", "threshold_shift_of_all_cells_V": {"mean": -0.213, "standard_error": 0.074, "cells": 127, "mean_from_the_stack_with_no_layer": 0.05}, "r2SCAN": {"vacuum_step_hafnia_less_silica_eV": -1.623, "slab_gap_eV": 2.833, "highest_filled_state_shares": {"Si": 0.02, "O": 0.97, "Hf": 0.0, "Nb": 0.0, "Gd": 0.01}, "lowest_empty_state_shares": {"Si": 0.01, "O": 0.17, "Hf": 0.03, "Nb": 0.77, "Gd": 0.02}, "threshold_shift_V": -0.003, "largest_force_left_eV_per_angstrom": 0.088, "dopants": {"Gd": {"effective_coordination_number": 5.38, "oxygen_bond_angstrom": 2.303, "share_of_its_oxygens_on_Si": 0.39, "share_of_its_oxygens_on_Hf": 0.43}, "Nb": {"effective_coordination_number": 4.68, "oxygen_bond_angstrom": 1.938, "share_of_its_oxygens_on_Si": 0.35, "share_of_its_oxygens_on_Hf": 0.5}}, "Si_O_Si_bridges": 41, "oxygens_on_one_Si": 14, "O_O_bonds": 0}, "structure_from_the_learned_potentials": {"cell_angstrom": [10.5, 10.5, 30.0], "elements": "Si Si O O Si O O Si O Si Si Si O O O O Si Si O O O O Si O O O O O Si O Si O O O O O Si O Si O Si O O O O O O O O O Si O Si Si Si Si O Si O O O O O Si Si O O O O O O Si O O O O O O Hf O O O O O Hf O O Hf O Hf O O Hf O O O Hf Hf O Hf Hf O O Hf O O O O Hf Hf O Hf Hf Hf O O O O Hf O O O O O O O Hf O Hf Hf O O Hf O O O O Hf Hf Hf O Hf O O O O O Nb O Nb Nb O O O O O O Nb O Gd O Gd Gd Gd O O O O", "tags": "100111101110010111010010101001011010100111000111111010001110000100111010112212212112222221111121121222211212222121211112221111112122212121211122111111111111111111111111", "positions_angstrom": [[0.98, 2.771, 13.587], [10.06, 7.42, 6.513], [2.42, 7.739, 7.652], [3.549, 7.896, 9.899], [10.293, 3.37, 16.32], [0.655, 3.364, 9.702], [5.0, 4.035, 12.697], [6.4, 3.985, 7.06], [6.697, 0.533, 11.365], [2.67, 0.845, 12.188], [4.157, 1.478, 16.362], [7.18, 6.887, 6.207], [9.618, 8.591, 7.565], [4.224, 0.461, 12.391], [2.889, 2.609, 8.576], [0.765, 9.57, 10.222], [0.161, 4.324, 10.878], [7.87, 3.694, 9.766], [6.654, 5.325, 6.117], [0.253, 3.611, 12.408], [2.307, 5.9, 5.856], [6.117, 7.909, 5.476], [5.244, 4.646, 11.218], [0.992, 3.598, 7.05], [5.312, 6.251, 11.182], [8.722, 7.001, 5.647], [9.512, 10.479, 11.924], [6.251, 1.048, 8.624], [8.091, 9.01, 7.93], [2.404, 2.188, 13.097], [3.432, 8.661, 8.502], [2.344, 1.11, 10.634], [10.027, 5.86, 14.146], [0.709, 1.144, 8.497], [9.072, 4.508, 10.503], [4.889, 4.062, 7.629], [5.572, 9.403, 15.168], [2.571, 5.163, 8.33], [4.986, 8.916, 6.101], [0.981, 5.655, 11.03], [1.626, 0.213, 9.467], [8.449, 0.154, 14.955], [0.806, 8.001, 5.609], [0.138, 6.085, 7.274], [6.625, 2.439, 6.478], [6.107, 9.613, 13.631], [6.295, 3.161, 15.027], [0.091, 8.124, 12.473], [0.036, 1.496, 13.941], [6.638, 4.01, 10.756], [4.365, 7.583, 11.262], [2.778, 10.134, 8.495], [0.362, 9.517, 11.814], [1.266, 2.675, 8.385], [3.678, 4.028, 8.696], [6.469, 0.862, 6.999], [6.028, 5.725, 14.39], [5.584, 10.117, 12.169], [8.194, 2.076, 9.836], [7.447, 4.266, 8.259], [7.717, 10.283, 6.943], [4.834, 8.659, 7.708], [3.55, 8.438, 5.415], [7.305, 0.688, 9.827], [1.484, 5.181, 7.104], [7.299, 7.582, 7.693], [4.088, 4.161, 10.231], [7.959, 9.738, 9.404], [1.627, 10.2, 12.637], [5.354, 0.035, 6.074], [5.428, 8.812, 11.275], [2.321, 7.546, 6.037], [7.72, 0.839, 20.758], [4.664, 7.649, 20.541], [3.523, 4.404, 24.534], [5.968, 7.898, 24.582], [7.791, 2.834, 18.868], [6.288, 6.146, 22.77], [7.405, 0.898, 23.05], [8.765, 3.325, 15.764], [3.567, 6.143, 22.574], [6.445, 4.531, 17.337], [7.608, 4.346, 21.012], [8.822, 9.646, 22.573], [7.406, 4.397, 23.056], [8.776, 7.898, 24.53], [3.522, 0.899, 24.525], [2.157, 7.895, 23.051], [5.964, 0.894, 24.575], [8.578, 9.772, 16.81], [2.687, 6.156, 18.455], [0.132, 2.239, 17.344], [9.232, 9.702, 20.158], [7.401, 6.218, 19.176], [8.77, 0.9, 24.526], [0.077, 4.856, 16.981], [3.164, 6.168, 20.423], [10.07, 6.146, 24.159], [2.202, 7.906, 20.968], [2.157, 4.397, 23.056], [4.822, 9.644, 24.153], [6.287, 2.648, 22.767], [1.042, 9.647, 22.772], [3.213, 7.637, 17.123], [2.791, 4.989, 13.969], [5.967, 4.393, 24.585], [2.601, 2.932, 18.642], [8.816, 2.651, 22.573], [4.819, 6.144, 24.161], [2.154, 0.898, 23.054], [3.566, 2.654, 22.575], [9.012, 6.222, 20.492], [7.408, 7.896, 23.055], [3.518, 2.853, 20.373], [1.038, 6.145, 22.764], [3.752, 2.927, 15.619], [7.618, 7.986, 20.992], [1.577, 6.896, 16.063], [6.433, 4.355, 19.416], [8.774, 4.404, 24.531], [3.57, 9.644, 22.569], [1.037, 2.646, 22.764], [5.065, 0.398, 15.534], [4.621, 4.783, 20.018], [2.304, 4.41, 20.993], [7.65, 9.444, 18.748], [9.16, 2.737, 20.463], [5.266, 9.956, 19.564], [10.069, 9.645, 24.161], [6.283, 8.021, 19.476], [0.718, 7.894, 24.581], [0.713, 0.898, 24.583], [4.819, 2.646, 24.16], [10.017, 10.031, 18.229], [0.717, 4.394, 24.582], [5.454, 2.414, 20.016], [3.526, 7.897, 24.524], [3.456, 9.409, 20.37], [10.068, 2.647, 24.158], [6.184, 6.55, 16.237], [4.448, 8.271, 15.52], [6.531, 0.955, 19.12], [6.293, 9.645, 22.762], [8.816, 6.148, 22.573], [5.213, 7.327, 17.876], [9.696, 8.282, 16.076], [8.097, 2.62, 13.078], [7.006, 2.824, 16.646], [2.755, 9.05, 18.483], [10.135, 6.513, 15.857], [8.846, 0.992, 13.373], [10.017, 7.858, 20.103], [4.214, 5.581, 16.175], [7.526, 1.018, 17.225], [6.824, 8.702, 16.04], [2.724, 0.86, 20.593], [10.01, 4.496, 20.154], [4.408, 4.442, 14.474], [0.92, 3.471, 15.087], [1.491, 6.577, 12.836], [5.294, 2.01, 17.462], [7.959, 4.618, 14.012], [2.432, 4.43, 17.076], [1.372, 0.86, 18.435], [8.156, 6.066, 15.965], [2.842, 0.788, 16.864], [3.369, 7.506, 12.482], [10.288, 1.074, 20.291]]}, "structure_after_r2SCAN": {"cell_angstrom": [10.5, 10.5, 30.0], "elements": "Si Si O O Si O O Si O Si Si Si O O O O Si Si O O O O Si O O O O O Si O Si O O O O O Si O Si O Si O O O O O O O O O Si O Si Si Si Si O Si O O O O O Si Si O O O O O O Si O O O O O O Hf O O O O O Hf O O Hf O Hf O O Hf O O O Hf Hf O Hf Hf O O Hf O O O O Hf Hf O Hf Hf Hf O O O O Hf O O O O O O O Hf O Hf Hf O O Hf O O O O Hf Hf Hf O Hf O O O O O Nb O Nb Nb O O O O O O Nb O Gd O Gd Gd Gd O O O O", "tags": "100111101110010111010010101001011010100111000111111010001110000100111010112212212112222221111121121222211212222121211112221111112122212121211122111111111111111111111111", "positions_angstrom": [[0.984, 3.036, 13.517], [10.06, 7.42, 6.513], [2.42, 7.739, 7.652], [3.571, 7.981, 9.929], [10.239, 3.71, 16.244], [0.661, 3.388, 9.702], [5.05, 4.358, 12.697], [6.4, 3.985, 7.06], [6.677, 0.63, 11.34], [2.631, 0.986, 12.193], [4.111, 1.865, 16.337], [7.18, 6.887, 6.207], [9.618, 8.591, 7.565], [4.182, 0.578, 12.386], [2.889, 2.609, 8.576], [0.759, 9.63, 10.272], [0.15, 4.489, 10.739], [7.859, 3.693, 9.75], [6.654, 5.325, 6.117], [0.395, 4.016, 12.356], [2.307, 5.9, 5.856], [6.117, 7.909, 5.476], [5.275, 4.753, 11.149], [0.992, 3.598, 7.05], [5.436, 6.35, 10.982], [8.722, 7.001, 5.647], [9.447, 10.589, 11.931], [6.251, 1.048, 8.624], [8.091, 9.01, 7.93], [2.385, 2.373, 13.04], [3.432, 8.661, 8.502], [2.336, 1.161, 10.619], [9.94, 6.133, 14.093], [0.709, 1.144, 8.497], [9.04, 4.543, 10.465], [4.889, 4.062, 7.629], [5.521, 9.791, 15.192], [2.571, 5.163, 8.33], [4.986, 8.916, 6.101], [0.859, 5.892, 10.7], [1.634, 0.228, 9.474], [8.426, 0.591, 15.015], [0.806, 8.001, 5.609], [0.138, 6.085, 7.274], [6.625, 2.439, 6.478], [6.128, 9.927, 13.671], [6.239, 3.559, 15.01], [0.078, 8.26, 12.523], [-0.036, 1.796, 13.726], [6.6, 3.979, 10.707], [4.432, 7.619, 11.247], [2.778, 10.134, 8.495], [0.314, 9.66, 11.858], [1.266, 2.675, 8.385], [3.678, 4.028, 8.696], [6.469, 0.862, 6.999], [6.015, 6.15, 14.4], [5.558, 10.261, 12.184], [8.221, 2.085, 9.81], [7.447, 4.266, 8.259], [7.717, 10.283, 6.943], [4.834, 8.659, 7.708], [3.55, 8.438, 5.415], [7.319, 0.707, 9.813], [1.484, 5.181, 7.104], [7.299, 7.582, 7.693], [4.07, 4.224, 10.236], [7.957, 9.746, 9.406], [1.572, 10.367, 12.677], [5.354, 0.035, 6.074], [5.43, 8.888, 11.396], [2.321, 7.546, 6.037], [7.552, 1.311, 20.75], [4.52, 8.101, 20.503], [3.356, 4.861, 24.492], [5.801, 8.356, 24.539], [7.648, 3.28, 18.838], [6.12, 6.604, 22.727], [7.237, 1.356, 23.007], [8.71, 3.713, 15.688], [3.4, 6.601, 22.531], [6.332, 4.957, 17.313], [7.429, 4.81, 20.977], [8.654, 10.103, 22.53], [7.238, 4.855, 23.013], [8.608, 8.356, 24.488], [3.354, 1.357, 24.482], [1.989, 8.353, 23.009], [5.796, 1.351, 24.532], [8.504, 10.155, 16.833], [2.637, 6.609, 18.427], [-0.01, 2.583, 17.299], [9.071, 10.133, 20.169], [7.236, 6.66, 19.131], [8.602, 1.358, 24.484], [0.042, 5.203, 16.874], [3.03, 6.618, 20.392], [9.902, 6.604, 24.116], [2.071, 8.356, 20.936], [1.989, 4.855, 23.013], [4.654, 10.102, 24.111], [6.119, 3.106, 22.725], [0.874, 10.104, 22.729], [3.126, 8.092, 17.1], [2.678, 5.178, 14.002], [5.8, 4.851, 24.543], [2.502, 3.352, 18.612], [8.648, 3.109, 22.531], [4.651, 6.602, 24.119], [1.986, 1.356, 23.012], [3.399, 3.112, 22.533], [8.825, 6.655, 20.466], [7.241, 8.353, 23.013], [3.383, 3.312, 20.345], [0.87, 6.603, 22.722], [3.721, 3.301, 15.603], [7.436, 8.418, 20.967], [1.518, 7.282, 16.075], [6.271, 4.784, 19.38], [8.606, 4.861, 24.489], [3.402, 10.101, 22.527], [0.869, 3.104, 22.722], [5.049, 0.809, 15.503], [4.477, 5.222, 20.004], [2.162, 4.868, 20.959], [7.521, 9.875, 18.757], [8.987, 3.169, 20.447], [5.131, 10.395, 19.541], [9.901, 10.103, 24.118], [6.133, 8.467, 19.437], [0.551, 8.352, 24.539], [0.545, 1.356, 24.54], [4.651, 3.104, 24.118], [9.906, 10.395, 18.265], [0.549, 4.852, 24.539], [5.311, 2.862, 19.967], [3.358, 8.355, 24.481], [3.331, 9.849, 20.346], [9.9, 3.104, 24.116], [6.144, 6.912, 16.26], [4.334, 8.728, 15.506], [6.388, 1.383, 19.097], [6.125, 10.102, 22.719], [8.648, 6.606, 22.53], [5.108, 7.764, 17.831], [9.617, 8.709, 16.016], [8.046, 2.919, 12.995], [6.99, 3.224, 16.646], [2.645, 9.488, 18.465], [10.067, 6.913, 15.781], [8.729, 1.242, 13.304], [9.842, 8.292, 20.153], [4.166, 6.009, 16.123], [7.467, 1.407, 17.259], [6.754, 9.099, 16.086], [2.587, 1.305, 20.577], [9.818, 4.935, 20.142], [4.388, 4.826, 14.467], [0.863, 3.69, 15.025], [1.422, 6.595, 12.634], [5.231, 2.392, 17.454], [7.885, 4.978, 13.896], [2.367, 4.873, 17.013], [1.288, 1.248, 18.416], [8.113, 6.469, 16.003], [2.786, 1.172, 16.818], [3.448, 7.37, 12.454], [10.099, 1.518, 20.287]]}, "run_times": ["melt and quench of 2 cells with the learned potential PET-MAD, 64 runs (168 atoms): 2,176 to 6,065 s each on 4 vCPUs (AMD EPYC, Intel Xeon).", "r²SCAN relaxation in VASP, 128 runs (168 atoms): 936 to 8,833 s each on 16 vCPUs (AMD EPYC, Intel Xeon).", "HSE06 single point in VASP, 4 runs (168 atoms): 1,689 to 2,091 s each on 16 vCPUs (AMD EPYC)."]}